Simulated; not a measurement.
{"formula": "BaVS3", "space_group": "Pnma", "property": "band gap", "method": {"name": "HSE06, without phonons or spin–orbit coupling", "program": "dft", "known_error": "In our tests on 44 magnetic insulators of 3d metals, HSE06 missed the measured gap, mostly an edge of absorption, by 0.7 eV on average, and was usually too wide."}, "notes": ["HSE06's band edges were sought on its k-mesh, at points where the ground state's bands lie at or near their edges, and where its own levels pointed to a narrower gap. So a place that symmetry doesn't fix is usually taken from those bands, and is only rough.", "HSE06 can open a false gap in a magnetic chalcogenide, pnictide or intermetallic compound of V, Cr, Fe, Co or Ni that is really a metal, or make a real gap far too wide: in one of our tests three times the measured one.", "Coordinates of k are in the reciprocal axes of the conventional cell.", "The remaining notes are on the crystal's structure and ground state.", "r²SCAN can choose the wrong magnetic order, or give one to a crystal that really has none."], "caution": "The crystal's structure or ground state is in some doubt; see the notes after the results.", "values": {"band_gap_eV": 2.03, "gap_type": "direct", "valence_top_at": "near k = (0.43, 0, 0)", "conduction_bottom_at": "near k = (0.43, 0, 0)", "least_direct_gap_eV": 2.03}, "structure": {"cell": {"a": 5.89, "b": 6.78, "c": 11.882}, "sites": [["Ba", "4c", 0.2952, 0.25, 0.085], ["V", "4c", -0.0089, 0.25, 0.7953], ["S", "4c", 0.3145, 0.25, 0.5475], ["S", "8d", 0.2088, 0.5202, 0.3111]], "relaxed_in": "r²SCAN", "starting_structure": "a calculated one from the Open Quantum Materials Database"}, "ground_state": {"method": "r²SCAN", "program": "dft", "energy_above_hull_meV_per_atom": 9, "band_gap_eV": 0.78, "magnetic_order": "ferromagnetic", "kind_of_order_is_decided_in_this_method": false}, "notes_on_the_results": {"notes": ["Both edges belong to the majority spin.", "The remaining notes are on the crystal's structure and ground state.", "The crystal's relaxation moved far from the starting structure.", "The magnetic order is undecided, since the lowest states are too close to rank with confidence.", "The gap depends on the order: in r²SCAN and on the same k-points, another state, with opposed spins and no net moment, has a gap that is 0.11 eV wider."]}, "run_times": {"this_property": ["HSE06 single point with band energies (20 atoms, 18 k-points, bands at 11 k-points, spin-polarised): 2.4 min on 16 vCPUs (Intel Xeon)."]}}